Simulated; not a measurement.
{"formula": "La2IrPdZn", "space_group": "P4/nmm", "property": "optical response and colour of a metal", "method": {"name": "r²SCAN", "program": "dft", "known_error": "In our tests on 21 metals, its reflectance near 633 nm missed the measured one by 4 percentage points in the median, but by 19 to 28 in copper, TiN and AuAl₂, and in an earlier test by 38 in VN."}, "notes": ["The spectrum is that of independent particles, without local fields or spin–orbit coupling. The free electrons' damping isn't calculated, but taken as 0.1 eV. The transitions between bands are smeared by 0.1 eV, and their lifetimes, which would smooth peaks and dips, are left out.", "A reflectance is a flat surface's at normal incidence, and the colour is that of its mirror reflection in daylight. They and ε are means over polarisations. The film is free-standing and has that mean ε, and the sunlight is AM1.5G. The sphere is far smaller than the wavelength, and a value for a range is a mean over photon energy.", "r²SCAN misplaces the f levels of La, so the transitions from or to them are unreliable.", "The lowest plasmon is taken as the first energy at which ε₁ rises through zero with an ε₂ under 2, or under 5 if that zero is sharp. The strongest peak of energy loss can lie far higher. Over 8 eV ε₁ often grazes zero, so the plasmon can be many eV wide, and another zero could have counted. Its energy hasn't been tested against measurement."], "values": {"unscreened_plasma_energy_of_free_electrons_eV": 3.37, "least_unscreened_plasma_energy_over_polarisations_eV": 2.02, "polarisation_of_plasmon_and_onset": "across c", "lowest_plasmon_eV": 11.3, "interband_onset_eV": null, "reflectance_percent": {"450 nm": 51, "550 nm": 51, "633 nm": 59, "650 nm": 59}, "permittivity_at_633_nm": {"ε1": -3.9, "ε2": 23}, "interband_ε2": {"0.5 eV": 64, "0.75 eV": 38, "1 eV": 26, "1.25 eV": 21, "1.5 eV": 27, "2 eV": 21, "3 eV": 15, "5 eV": 6.8}, "plasmonic_quality_−ε1/ε2_at_633_nm": 0.17, "colour_CIELAB": {"L*": 78, "a*": 5, "b*": 2, "C*": 5}, "sunlight_absorbed_by_an_opaque_piece_percent": 43, "daylight_through_a_10_nm_film_percent": 26, "width_of_hyperbolic_range_eV": 0.0, "absorption_of_a_small_sphere_in_water_um2_per_um3": {"400 to 700 nm": 16, "700 to 1350 nm": 5.2}, "mean_interband_ε2_from_800_to_2500_nm": 31}, "structure": {"origin_choice": 2, "cell": {"a": 4.183, "c": 13.728}, "sites": [["La", "2c", 0.25, 0.25, 0.1896], ["La", "2c", 0.25, 0.25, 0.6058], ["Ir", "2c", 0.25, 0.25, 0.3864], ["Pd", "2c", 0.25, 0.25, 0.8837], ["Zn", "2a", 0.75, 0.25, 0]], "relaxed_in": "r²SCAN", "starting_structure": "a calculated one from the Alexandria database"}, "ground_state": {"method": "r²SCAN", "program": "dft", "energy_above_hull_meV_per_atom": 55, "magnetic_order": "none"}, "notes_on_the_results": {"notes": ["The free electrons' plasma energy is 3.37 eV (3.9 across c and 2.0 along c). The plasmon is given for light polarised across c, where the crystal conducts best. That polarisation's ε₁ first rises through zero at 1.24 eV, but with an ε₂ of 20 that is too damped to count as a plasmon. The lowest zero that is sharp, or has little loss, is the plasmon at 11.30 eV.", "Up to 8 eV, the mean ε₂ of the transitions between bands has a local peak of 28 at 1.6 eV. For light polarised across c, the ε₂ of the transitions between bands is already over 1 at 0.3 eV, the lowest energy that is looked at, so no onset is given. A clear window, in which it stays under 1 just above the plasmon, is looked for only where the plasmon lies under 5 eV.", "At 633 nm, depending on the polarisation, it reflects 61% across c and 56% along c, a contrast of 4 points by the unrounded values.", "The absorption of a small sphere of it in water has no strong, clear peak between 0.5 and 5 eV, but rises to 77 μm² per μm³ by 5 eV. The sphere's plasmon needs ε₁ near −3.5 and a small ε₂.", "From 2.25 eV to 3.84 eV, ε₁ is negative for one polarisation and positive for another, and that is the widest of several such stretches. But to count as hyperbolic it has to be larger in size than ε₂ in both, and no such range is 0.05 eV wide. Within that stretch it comes nearest at 2.88 eV, where ε is −2.5 + 14i across c and 1.6 + 14i along c."]}, "run_times": {"this_property": ["r²SCAN single point with independent-particle optics (10 atoms, 256 k-points, 128-point k-mesh for the optics, 208 bands, k·p interpolation between the k-points): 2.7 min on 4 vCPUs (Intel Xeon)."]}}